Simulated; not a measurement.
{"formula": "SrCaPdAu", "space_group": "Amm2", "property": "plasma frequency and Fermi velocity", "method": {"name": "r²SCAN", "program": "The DFT code and BoltzTraP2 26.3.1", "known_error": "In our tests on 28 metals, its plasma frequencies missed the measured ones by 13% in the median and were mostly too high, most of all in the magnets Fe and FeSn, at 1.7 and 2.6 times the measured."}, "notes": ["BoltzTraP2 interpolated the bands from 335 irreducible k-points. The sums over the Fermi surface are at 300 K, without spin–orbit coupling. The plasma frequency is Drude's, unscreened. All electrons are taken to have one mean free path λ, which isn't calculated. Correlations that make electrons heavier are left out."], "values": {"plasma_frequency_eV": 3.95, "rms_fermi_velocity_1e5_m_per_s": 6.17, "resistivity_times_mean_free_path_1e-16_ohm_m2": 21.2, "lowest_plasma_frequency_eV": 3.33, "highest_plasma_frequency_eV": 4.49, "resistivity_times_mean_free_path_along_best_axis_1e-16_ohm_m2": 17.6, "resistivity_times_mean_free_path_along_worst_axis_1e-16_ohm_m2": 29.9}, "structure": {"cell": {"a": 4.541, "b": 4.153, "c": 11.162}, "sites": [["Sr", "2a", 0, 0, 0], ["Ca", "2b", 0.5, 0, 0.2804], ["Pd", "2a", 0, 0, 0.72], ["Au", "2b", 0.5, 0, 0.57]], "relaxed_in": "r²SCAN", "starting_structure": "a calculated one from the Alexandria database"}, "ground_state": {"method": "r²SCAN", "program": "dft", "energy_above_hull_meV_per_atom": 13, "magnetic_order": "none"}, "notes_on_the_results": {"notes": ["The plasma frequency is 4.49 eV along a, 3.96 along b and 3.33 along c, with a root mean square of 3.95. On their own k-mesh, these sums have 0.41 states per eV and atom at the Fermi level.", "The resistivity times λ is 17.6 × 10⁻¹⁶ Ω m² along a, 19.4 along b and 29.9 along c, with a harmonic mean of 21.2."]}, "run_times": {"this_property": ["r²SCAN single point with band energies, 3 runs (4 atoms, 400 k-points): from 17 s (bands at 136 k-points) to 31 s (bands at 320 k-points) on 4 vCPUs (AMD EPYC), summing to 73 s.", "BoltzTraP2, band interpolation and Boltzmann transport, 2 runs (4 atoms, 2 bands): 5 s (335 irreducible k-points) and 7 s (136 irreducible k-points) on 4 vCPUs (AMD EPYC).", "Together these used 5.7 vCPU-minutes."]}}